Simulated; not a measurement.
{"formula": "CuCrSe2", "space_group": "R3m", "property": "band gap and magnetic moments under pressure", "method": {"name": "r²SCAN, from cells of slightly less and more volume with the shape and atoms relaxed, at 0 K", "program": "dft", "known_error": "In our tests of r²SCAN on nine mostly stiff crystals without moments, the gap's dE/d ln V was on average 1.0 eV from the measured one and its dE/dP 7 meV per GPa, though a soft crystal's error per GPa can be many times that, and those tests say nothing of a magnet's slopes."}, "notes": ["The remaining notes are on the crystal's structure and ground state.", "r²SCAN can choose the wrong magnetic order, or give one to a crystal that really has none."], "caution": "Some of these results are doubtful; see the notes after them.", "values": {"gap_slope_with_pressure_meV_per_GPa": 1.7, "gap_slope_with_log_volume_eV": -0.14, "least_direct_gap_slope_with_log_volume_eV": -1.91, "log_moment_slope_with_log_volume": 0.61, "hydrostatic_bulk_modulus_GPa": 82.3}, "structure": {"cell": {"a": 3.725, "c": 19.067}, "sites": [["Cu", "3a", 0, 0, 0], ["Cr", "3a", 0, 0, 0.1434], ["Se", "3a", 0, 0, 0.397], ["Se", "3a", 0, 0, 0.8783]], "relaxed_in": "r²SCAN", "starting_structure": "a measured one from the Crystallography Open Database"}, "ground_state": {"method": "r²SCAN", "program": "dft", "energy_above_hull_meV_per_atom": 37, "band_gap_eV": 0.38, "magnetic_order": "antiferromagnetic"}, "notes_on_the_results": {"notes": ["With 1% less and more volume (steps of 0.01 in ln V), and the shape and atoms relaxed, in the same magnetic order, the pressure changes by +0.84 and −0.80 GPa, which is a bulk modulus of 82.3 GPa. Each 1% of volume changes a by 0.40% and c by 0.21%.", "The r²SCAN gap changes by +2 meV when squeezed and by −1 meV when stretched, so dE/d ln V is −0.14 eV and dE/dP is 1.7 meV per GPa.", "The least direct gap changes by +19 meV when squeezed and by −19 meV when stretched, so its dE/d ln V is −1.91 eV and its dE/dP is 23.1 meV per GPa.", "The integral of the spin density's size, which is 0.90 μB per atom, changes by −0.61% when squeezed and by +0.61% when stretched, so d ln m/d ln V is 0.61.", "A slope of under 1 eV in the volume is within the method's error, so even its sign is unsure.", "The remaining notes are on the crystal's structure and ground state.", "Learned potentials relaxed some other structures of this formula and put them higher, and DFT didn't calculate them, so one may still be lower.", "Without a U, the gap in r²SCAN of a compound with moments on an open d shell can be several times too narrow."]}, "run_times": {"this_property": ["r²SCAN relaxation in a fixed cell, 5 runs (8 atoms, 256 k-points, spin-polarised): from 8 s (1 step) to 14 s (5 steps) on 16 vCPUs (AMD EPYC), summing to 53 s.", "r²SCAN single point with band energies, 3 runs (8 atoms, 256 k-points, bands at 23 k-points, spin-polarised): 22 to 28 s each on 4 vCPUs (AMD EPYC), summing to 73 s.", "Together these used 19 vCPU-minutes."]}}